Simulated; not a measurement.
{"property": "capture of carriers at a defect's level", "host": "β-Si₃N₄", "formula": "Si3N4", "space_group": "P6_3/m", "defect": "Mg on a site of Si next to an interstitial O", "symbol": "Mg_Si–O_i", "level": "(+1/0)", "method": "Every value is calculated by DFT, and not measured, in our plane-wave PAW DFT code. Each is under its method's name: the screened hybrid HSE06; DD-r²SCAN, which is r²SCAN with a share of 1/ε∞ = 0.248 of unscreened exact exchange; the middle-range hybrid HISS; or plain r²SCAN, whose gap is too narrow. The cell has 168 sites, on r²SCAN's lattice, with one mean-value k-point and smooth cutoffs centred on 510 eV (HSE06 and HISS) and 540 eV (DD-r²SCAN and r²SCAN). Each charge's start came from a search of many sites, shapes and spins in r²SCAN and HSE06, on an earlier build. HSE06 relaxed those starts. To find two states that a downhill path joins, one charge's structure is then given the other charge and relaxed. Each method relaxed both states at those spins, and followed each along the line through the minima, with closed shells kept unpolarised. Lower electronic states were searched for at both minima's structures, and not at the other points. The points take a looser SCF tolerance than the default, which moved a test's energy by under 0.2 meV. Where the carrier leaves its orbital on the defect, the difference of the two curves is extended as a straight line. Levels have Kumagai and Oba's correction (Phys. Rev. B 89, 195205), and count from that method's own band edges. The ions beyond the cell are added, as a second vibration that a point charge displaces, to the relaxation energies, Huang–Rhys factors, light, barriers and cross-sections. Cross-sections follow Alkauskas, Yan and Van de Walle (Phys. Rev. B 90, 075202), on each method's anharmonic curves. All take HSE06's electron–phonon coupling with the bands within 26 meV of the edge, uncorrected for the cell's charge, and a point charge's Sommerfeld factor at HSE06's harmonic mean mass. That analysis is by our own code. There is no spin–orbit coupling, dispersion term, vibrational entropy or narrowing of the gap by vibrations.", "lab_check": {"result": "This kind missed most of the marks that were set before it was compared with measurements. Only its levels passed. The figures are HSE06's, mostly for Si, Ge and GaN, and no gate oxide or silicon nitride was checked.", "levels": "Passed in HSE06 and DD-r²SCAN, and missed in the other two. 55 of 57 were found, and missed by 0.13 eV on average (10% of the gap), and by up to 0.67. DD-r²SCAN's missed by 0.13, HISS's by 0.18 and r²SCAN's by 0.28. Differences within a host missed by 0.14 eV, which is 90% of their mean size, though those over 0.2 eV had the right sign in 93% of pairs. The only three in oxides (Ga₂O₃ and ZnO) were all about 0.4 eV too shallow (34 to 71% of their depth). HSE06's gaps of GaN and AlN are 8% too narrow, and the other hybrids' 5 to 16% too wide. Oxides' gaps may be further off.", "relaxation_energies": "Missed. 20 were too large by 0.17 eV on average (53% of the measured mean), as an offset and not a factor, and the other hybrids' were larger still. In GaN about 0.07 eV of that comes from how the measured ones are defined. Changes within a host were good to 28%, and those over 0.1 eV had the right sign in 96% of pairs. Ten phonon energies were 37% too low, largely as they leave out the ions beyond the cell.", "light": "Missed. All 16 energies were too low, by 0.45 eV on average (17%; DD-r²SCAN's missed by 12% and HISS's by 11%) and by up to 1.3 in ZnO, though changes over 0.2 eV within a host all had the right sign. Ten widths in GaN were within 11% on average, but their order was unreliable.", "cross_sections": "Missed badly. 30 of 44 got a value. The 16 that release under three times their relaxation energy were off by a median factor of 10, and by up to 10⁵. The other 14 were off by a median factor of about 6,000, and by up to 10¹⁰ or more, nearly all too low, as were all 7 at attractive centres.", "barriers": "Missed. The cross-sections' own had a value for only 11, which missed by 0.02 eV on average, or as much as their size. Of the 16 classical barriers on the curves, 8 were under 0.1 eV, and the rest were 0.12 to 2.3 eV. So a high barrier or a small cross-section here doesn't show that the real capture is slow."}, "known_error": "A random sample, of 69 levels of 25 defects, was repeated in HSE06 in a cell about twice as large, at one k-point. In gaps over 2 eV the levels moved by 0.3% of the gap on average, the relaxation energies by 1.5% of their mean and the barriers by 5% of theirs. In narrower gaps those were 1.3%, 7% and 27%, the last mostly in a few cases. Cross-sections typically moved under twofold, but at worst by over 10⁵ (in Ge). By the later, fuller set of those repeats, about one in nine distances between the minima, and one in seven Huang–Rhys factors, moved by 10% or more. Searching 26 crossings in all coordinates changed their barriers by about 20% of their mean, and lowered 5 by over 0.1 eV. In a small cell, VASP's HSE06 repeated 172 sums of the two relaxation energies to 0.3% of their mean in the wider gaps, and to 0.5% in the narrower. In one more it ended in another electronic state, and was 55% higher. A barrier that rests on an extended curve is rough. Searching 61 defects again, with three times the random moves, found a lower state at 7 of their 183 stable charges (4%).", "definitions": "Q is the mass-weighted distance along the straight line from the higher charge's minimum (x = 0) to the lower's (x = 1). A charge's relaxation energy is its energy at the other's structure above its own minimum. Its phonon energy is from the cell's curvature along Q about that minimum, and its Huang–Rhys factor counts the phonons in its relaxation. A barrier on the curves is the least classical energy at which the two states meet, with the carrier at its band's edge. Tunnelling or a crossing off the line can make a real activation energy far lower, and a repulsive centre's field adds to it. Marcus's is (released − λ)²/4λ, for the mean relaxation energy λ, where the two are within twofold. A capture is inverted if it releases more than the final charge's relaxation energy. Light's energies are vertical ones, between the level and that band's edge. They're given where they lie in the gap and both charges keep the carrier on the defect, and don't show that it glows. A width is at half height, for a Gaussian. It takes one vibration along the line for all those in the cell, and so is narrower than they would give wherever soft and stiff ones both take part. A cross-section is for direct capture by many phonons alone, into one final structure, and is the coefficient over √(3kT/m), with the density-of-states mass. It leaves out capture through excited or hydrogen-like states, other vibrations, Auger capture and light, so a real one can be far larger. The carrier is taken to be in its band, though many oxides trap holes by themselves. A host's atom between the sites, with an empty site beside it, has sometimes just swung aside by about 1 Å, with its bonds whole. A small v is a vacancy.", "notes_with_values_in_HSE06_unless_they_name_another_method": ["Some of these results are doubtful; see the notes after them."], "band_gap_eV": {"HSE06": 5.77, "DD-r²SCAN": 6.95, "HISS": 6.62, "r²SCAN": 4.99}, "level_above_valence_band_eV": {"HSE06": 0.39, "DD-r²SCAN": 0.96, "HISS": 0.83, "r²SCAN": -0.06}, "distance_between_the_minima_u½Å": {"HSE06": 1.03, "DD-r²SCAN": 1.06, "HISS": 1.07, "r²SCAN": 0.88}, "longest_move_of_an_atom_Å": {"HSE06": 0.11, "DD-r²SCAN": 0.11, "HISS": 0.11, "r²SCAN": 0.09}, "part_of_each_relaxation_energy_from_ions_beyond_the_cell_eV": 0.21, "states": [{"charge": 1, "net_spin_μB": 1, "structure_in_HSE06": "One Mg lies 0.47 Å from a 4-fold site of Si, with 4 N at 1.88 to 2.15 Å and 1 O at 2.22 Å. One O lies between the sites, with 2 N at 1.49 to 1.53 Å and 1 Mg at 2.22 Å. Those two atoms are 2.22 Å apart.", "relaxation_is_a_rough_one_from_an_extended_curve_in": "HSE06 and r²SCAN", "relaxation_energy_eV": {"HSE06": 0.72, "DD-r²SCAN": 0.85, "HISS": 0.92, "r²SCAN": 0.57}, "phonon_energy_meV": {"HSE06": 65, "DD-r²SCAN": 69, "HISS": 71, "r²SCAN": 55}, "Huang_Rhys_factor": {"HSE06": 9.5, "DD-r²SCAN": 11.0, "HISS": 12.0, "r²SCAN": 8.3}}, {"charge": 0, "net_spin_μB": 0, "structure_in_HSE06": "One Mg lies 0.49 Å from a 4-fold site of Si, with 4 N at 1.86 to 2.16 Å and 1 O at 2.24 Å. One O lies between the sites, with 2 N at 1.49 to 1.52 Å and 1 Mg at 2.24 Å. Those two atoms are 2.24 Å apart.", "relaxation_energy_eV": {"HSE06": 0.88, "DD-r²SCAN": 0.98, "HISS": 1.03, "r²SCAN": 0.69}, "phonon_energy_meV": {"HSE06": 75, "DD-r²SCAN": 79, "HISS": 80, "r²SCAN": 74}, "Huang_Rhys_factor": {"HSE06": 11.0, "DD-r²SCAN": 11.0, "HISS": 12.0, "r²SCAN": 8.2}}], "electron_capture": {"reaction": "Mg_Si–O_i(+1) + e⁻ → Mg_Si–O_i(0)", "centre": "attractive", "energy_released_eV": {"HSE06": 5.38, "DD-r²SCAN": 5.99, "HISS": 5.8, "r²SCAN": 5.05}, "barrier_rests_on_an_extended_curve_in": "r²SCAN", "barrier_on_the_curves_eV": {"HSE06": "over 2.5", "DD-r²SCAN": "over 2.5", "HISS": "over 2.5", "r²SCAN": "over 2.5"}, "Marcus's_barrier_eV": {"HSE06": "over 2.5", "DD-r²SCAN": "over 2.5", "HISS": "over 2.5", "r²SCAN": "over 2.5"}, "emitted_light_eV": {"HSE06": 4.5, "DD-r²SCAN": 5.01, "HISS": 4.77, "r²SCAN": 4.36}, "its_width_at_0_K_eV": {"HSE06": 0.66, "DD-r²SCAN": 0.69, "HISS": 0.71, "r²SCAN": 0.63}, "absorbed_light_that_frees_the_carrier_eV": {"DD-r²SCAN": 6.84}, "doubts_on_the_cross_section": "In HSE06 the capture releases over three times its relaxation energy, where one vibration gives far too little, and other routes usually take over. An attractive centre often captures much faster through its hydrogen-like states.", "direct_multiphonon_cross_section_at_300_K_cm²": {"HSE06": "under 1e-24", "DD-r²SCAN": "under 1e-24", "HISS": "under 1e-24", "r²SCAN": "under 1e-24"}, "in_HSE06": {"coupling_eV_per_u½Å": 0.0054, "coupling_taken_at": "Mg_Si–O_i(+1)", "Sommerfeld_factor_at_300_K": 14.0}}, "hole_capture": {"reaction": "Mg_Si–O_i(0) + h⁺ → Mg_Si–O_i(+1)", "centre": "neutral", "energy_released_eV": {"HSE06": 0.39, "DD-r²SCAN": 0.96, "HISS": 0.83, "r²SCAN": -0.06}, "barrier_rests_on_an_extended_curve_in": "HSE06, DD-r²SCAN and r²SCAN", "barrier_on_the_curves_eV": {"HSE06": 0.04, "DD-r²SCAN": 0.0, "HISS": 0.0}, "Marcus's_barrier_eV": {"HSE06": 0.05, "DD-r²SCAN": 0.0, "HISS": 0.01, "r²SCAN": 0.19}, "emitted_light_eV": {"DD-r²SCAN": 0.11}, "absorbed_light_that_frees_the_carrier_eV": {"HSE06": 1.27, "DD-r²SCAN": 1.94, "HISS": 1.85, "r²SCAN": 0.63}, "direct_multiphonon_cross_section_at_300_K_cm²": {"HSE06": 4.2e-15, "DD-r²SCAN": 1.3e-14, "HISS": 1.2e-14, "r²SCAN": 1.3e-17}, "its_range_among_the_hybrids_in_decades": 0.5, "in_HSE06": {"coupling_eV_per_u½Å": 0.074, "coupling_taken_at": "Mg_Si–O_i(+1)", "Sommerfeld_factor_at_300_K": 1.0, "coefficient_at_300_K_cm³_per_s": 4.9e-08, "cross_section_cm²": {"150 K": 5.9e-15, "450 K": 3.5e-15}, "its_activation_energy_near_300_K_eV": -0.01}}, "agreement_between_methods": {"the_level_lies": {"in the gap's lower half": "HSE06, DD-r²SCAN and HISS", "outside the gap": "r²SCAN"}, "the_lower_barrier_on_the_curves_is": {"the hole's": "HSE06, DD-r²SCAN, HISS and r²SCAN"}, "the_electron's_capture_is": {"inverted": "HSE06, DD-r²SCAN, HISS and r²SCAN"}, "the_hole's_capture_is": {"not inverted": "HSE06, HISS and r²SCAN", "inverted": "DD-r²SCAN"}, "range_of_λ_among_the_hybrids_as_percent_of_its_mean": 19}, "atoms_in_HSE06": {"orbital_that_takes_the_carrier": "By Löwdin's projections at x = 0.5 and one k-point, which can make like atoms differ, it has 58% on N4 (mostly p), 9% on N7 (mostly p) and 9% on N6 (mostly p), and 7% on the half of the atoms that is furthest from the defect.", "bonds_and_near_distances_that_change_most_Å_from_+1_to_0": ["Si2–N4 1.724 → 1.636", "Si1–N4 1.728 → 1.642", "N4–Mg1 1.903 → 1.858", "Si1–N5 1.750 → 1.782", "Si2–N9 1.720 → 1.748", "Si2–N8 1.716 → 1.742"], "columns": "atom | place at x = 0, in Å from the defect's middle | move to x = 1, in Å | moments at x = 0 and 1, in μB | Bader charges likewise", "nearest_atoms": ["Mg1 | 1.00 -0.19 0.43 | 0.03 -0.03 0.00 | 0.02 0.00 | 1.70 1.70", "O1 | -1.00 0.19 -0.43 | 0.01 -0.01 0.00 | 0.00 0.00 | -0.42 -0.42", "N1 | 0.21 0.60 -1.19 | 0.01 -0.01 0.00 | 0.00 0.00 | -1.45 -1.44", "N2 | -0.85 -1.22 0.12 | -0.01 0.00 0.00 | 0.00 0.00 | -1.43 -1.43", "N3 | 0.55 0.78 1.98 | 0.00 -0.01 0.00 | 0.00 0.00 | -2.38 -2.38", "N4 | 2.26 -1.60 0.25 | 0.00 0.01 -0.01 | 0.60 0.00 | -1.82 -2.39", "N5 | 3.27 0.98 0.28 | 0.01 0.00 0.00 | 0.00 0.00 | -2.41 -2.41", "Si1 | 3.74 -0.71 0.27 | -0.07 -0.05 0.00 | 0.03 0.00 | 3.19 3.19", "N6 | 1.97 -1.35 3.09 | 0.00 0.00 0.10 | 0.08 0.00 | -2.33 -2.39", "Si2 | 1.84 -3.27 0.27 | 0.01 0.10 0.00 | 0.04 0.00 | 3.20 3.20", "N7 | 1.95 -1.36 -2.49 | 0.00 0.00 -0.11 | 0.08 0.00 | -2.33 -2.38", "N8 | 0.97 -3.60 1.72 | 0.00 0.01 0.00 | 0.01 0.00 | -2.39 -2.40", "N9 | 0.95 -3.63 -1.16 | 0.00 0.01 0.00 | 0.01 0.00 | -2.39 -2.39"]}, "curves_in_HSE06": {"columns": "x | Q in u½Å | the cell's energy in eV above its own minimum, of Mg_Si–O_i(+1) | of Mg_Si–O_i(0). Brackets mark a point that the curve leaves out, as one charge's electrons are changing their state there or before it, and a dash one that wasn't obtained.", "points": ["-2.24 | -2.31 | 2.588 | 6.161", "-1.63 | -1.68 | 1.392 | 4.216", "-1.06 | -1.09 | 0.596 | 2.675", "-0.51 | -0.53 | 0.141 | 1.495", "0.00 | 0.00 | 0.000 | 0.675", "0.25 | 0.26 | 0.034 | 0.385", "0.50 | 0.52 | 0.133 | 0.174", "0.75 | 0.77 | 0.291 | 0.044", "1.00 | 1.03 | (0.484) | 0.000", "1.45 | 1.49 | (0.753) | 0.148", "1.90 | 1.95 | – | 0.611", "2.34 | 2.41 | – | 1.413", "2.80 | 2.88 | – | 2.615"]}, "host_crystal": {"primitive_cell_Å": ["0.0000 0.0000 -2.9061", "3.8027 -6.5865 0.0000", "-7.6055 0.0000 0.0000"], "supercell_matrix": [[0, 2, 1], [0, 1, -1], [-4, -1, 0]], "nearest_image_Å": 13.2, "means_over_directions_in_r²SCAN": {"optical_permittivity": 4.02, "static_permittivity": 7.75, "mean_longitudinal_optical_phonon_meV": 130}, "masses_of_one_band_and_valley_in_HSE06": {"electron": {"density_of_states": 0.71, "harmonic_mean": 0.47}, "hole": {"density_of_states": 1.0, "harmonic_mean": 0.96}}}, "notes_on_the_results": {"notes_with_values_in_HSE06_unless_they_name_another_method": ["The search for starts, in HSE06 or r²SCAN, met a state a little under its own lowest Mg_Si–O_i(+1), at this charge or another, in which the host had rearranged further or another defect had formed. That state wasn't taken as a start.", "In r²SCAN the search's lowest Mg_Si–O_i(+1) had a net spin of 3 μB, but that method's values here are at HSE06's spin.", "This Mg_Si–O_i(0) lies 0.09 eV above the lowest that was found at that charge, and so is metastable. The level between the two charges' lowest states is at 0.31 eV from the valence band's edge.", "The search for starts, in HSE06 or r²SCAN, met a state well under its own lowest Mg_Si–O_i(0), at this charge or another, in which the host had rearranged further or another defect had formed. That state wasn't taken as a start.", "In r²SCAN the level lies outside the gap, so one of the two charges would give up its carrier to a band."]}, "run_times": ["HSE06 relaxation and search for lower electronic states in our DFT code, 4 runs (169 atoms): 20 to 29 s each on one H100.", "HSE06 in our DFT code: both charges' relaxations, the points of both curves, and the searches for lower electronic states (169 atoms): 139 s on one H100.", "HSE06 relaxation of the perfect supercell, and band edges in the primitive cell, in our DFT code (168 atoms): 12 s on one H200.", "HSE06 electron–phonon couplings with the band edges in our DFT code (169 atoms): 107 s on one H100.", "DD-r²SCAN in our DFT code: both charges' relaxations, the points of both curves, and the searches for lower electronic states (169 atoms): 162 s on one H100.", "DD-r²SCAN relaxation of the perfect supercell, and band edges in the primitive cell, in our DFT code (168 atoms): 16 s on one H200.", "HISS in our DFT code: both charges' relaxations, the points of both curves, and the searches for lower electronic states (169 atoms): 174 s on one H100.", "HISS relaxation of the perfect supercell, and band edges in the primitive cell, in our DFT code (168 atoms): 27 s on one H200.", "r²SCAN in our DFT code: both charges' relaxations, the points of both curves, and the searches for lower electronic states (169 atoms): 520 s on 32 vCPUs (AMD EPYC 9755).", "r²SCAN relaxation of the perfect supercell, and band edges in the primitive cell, in our DFT code (168 atoms): 9 s on 32 vCPUs (AMD EPYC)."]}